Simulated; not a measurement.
{"formula": "NaPbCuO4", "space_group": "Imma", "property": "relaxed structure and formation energy", "method": {"name": "r²SCAN", "program": "dft", "known_error": "On oxides and halides in our tests, it missed measured formation enthalpies by 0.07 eV per atom and volumes by 1% on average. Its competing phases and elements may have used any of our builds. Put on one zero, their energies agreed within 0.13 meV per atom in nine of ten, but about one magnetic run in fifty ended in another state."}, "notes": ["A learned potential took the relaxation's first steps, and DFT finished it. No distortion of lower symmetry was looked for, except any that an order of spins or orbitals brings, so the crystal may be unstable against one.", "The values with spin–orbit coupling rest on a further run, with no atom moved. All the others leave it out. In our tests on four compounds of Pb, formation energies lay 0.12 eV per atom below measured enthalpies on average without the coupling, and 0.03 below with it.", "The hull is built from a list of measured and predicted phases of these elements, in the same method. Most of those were relaxed by a learned potential and then loosely by DFT, which in a few left the potential's cell as it was.", "In our tests the cohesive energies of 22 transition metals missed by 0.4 eV per atom on average, and a compound carries its elements' errors in proportion.", "Without spin–orbit coupling, which lowers free atoms of Tl, Pb, Bi and Po, the cohesive energy is too high.", "A label such as O1 counts that element's sites, in the structure's order.", "The formation energy is relative to bcc Na, fcc Pb, fcc Cu and O₂ molecules.", "Our list of phases has no other structure of this formula, so none was compared."], "caution": "Some of these results are doubtful; see the notes after them.", "structure": {"cell": {"a": 5.676, "b": 6.446, "c": 10.373}, "sites": [["Na", "4e", 0, 0.25, 0.6655], ["Pb", "4a", 0, 0, 0], ["Cu", "4c", 0.25, 0.25, 0.25], ["O", "8h", 0, 0.0645, 0.2264], ["O", "8i", 0.2426, 0.25, 0.9893]], "relaxed_in": "r²SCAN", "before_relaxation": {"source": "a calculated one from the Alexandria database", "space_group": "Imma", "cell": {"a": 5.777, "b": 6.506, "c": 10.633}, "sites": [["Na", "4e", 0, 0.25, 0.6653], ["Pb", "4a", 0, 0, 0], ["Cu", "4c", 0.25, 0.25, 0.25], ["O", "8h", 0, 0.0645, 0.2247], ["O", "8i", 0.2427, 0.25, 0.9871]]}}, "values": {"formation_energy_eV_per_atom": -0.984, "energy_above_hull_meV_per_atom": 91, "cohesive_energy_eV_per_atom": 3.72, "band_gap_eV": 0.35, "gap_is_direct": false, "least_direct_gap_eV": 0.64, "density_g_per_cm3": 6.26, "volume_Å3_per_atom": 13.55, "magnetic_order": "none", "formation_energy_with_spin_orbit_eV_per_atom": -0.951, "band_gap_with_spin_orbit_eV": 0.36, "least_direct_gap_with_spin_orbit_eV": 0.64, "dimensions_of_bonding": 3, "is_polar": false, "nearest_neighbours_Å": {"Cu–O": 1.87, "Pb–O": 2.12, "Na–O": 2.17}, "neighbours": {"Na": "4 O (2 at 2.17 and 2 at 2.32 Å) [NaO₄, with angles of 85, 111 and 122°]", "Pb": "6 O (4 at 2.12 and 2 at 2.39 Å)", "Cu": "6 O (4 at 1.87 and 2 at 2.70 Å) [CuO₄ square, angles 79 to 101°]", "O1": "2 Cu at 1.87 Å (99° apart), 1 Na at 2.32 Å and 1 Pb at 2.39 Å", "O2": "2 Pb at 2.12 Å, 1 Na at 2.17 Å and 1 Cu at 2.70 Å"}, "shortest_distances_of_other_pairs_Å": {"Cu–Cu": 2.84, "Pb–Pb": 3.22, "Na–Na": 3.34, "Pb–Cu": 3.37, "Na–Cu": 3.63, "Na–Pb": 3.69}, "lowest_mixture_of_other_formulas": [{"formula": "NaCuO2", "space_group": "C2/m", "share_of_atoms": 0.571, "formation_energy_eV_per_atom": -1.158, "structure_is_from": "the Materials Project"}, {"formula": "PbO2", "space_group": "P4_2/mnm", "share_of_atoms": 0.429, "formation_energy_eV_per_atom": -0.964, "structure_is_from": "the Materials Project"}], "energy_above_that_mixture_meV_per_atom": 91}, "notes_on_the_results": {"notes": ["With a gap as narrow as this crystal's, r²SCAN can put the wrong valley lowest, as it does in Ge.", "Through its 4 O, Na shares corners with 6 Pb and 6 Cu. Through its 6 O, Pb shares edges with 2 Pb and 4 Cu, and corners with 6 Na. Through its 6 O, Cu shares edges with 4 Pb and 2 Cu, and corners with 6 Na.", "No lower state came from starting with parallel or opposed spins.", "The band gap is indirect, from Γ to a point near k = (0.43, 0.5, 0.5). The least direct gap lies at the zone-boundary point k = (0, 0, 1). Here k is in the reciprocal axes of the conventional cell.", "Spin–orbit coupling changes the gap by at most a third, and on average narrows the direct gaps by under a third of the least one, so the bands are taken not to be inverted by it.", "In r²SCAN, a gap as narrow as this crystal's is often half the real one, or less."]}, "run_times": {"relaxation_and_ground_state": ["The learned potential PET-MAD, first guess at the structure, which DFT may not use (14 atoms): 12 s on 4 vCPUs (AMD EPYC).", "r²SCAN single point, 6 runs (14 atoms): from 4 s (5×5×5 k-mesh, light settings) to 8 s (5×5×5 k-mesh, spin-polarised, light settings) on 4 vCPUs (AMD EPYC), summing to 38 s.", "r²SCAN single point (14 atoms, 5×5×5 k-mesh, spin-polarised, light settings): 5 s on 16 vCPUs (AMD EPYC).", "r²SCAN relaxation (14 atoms, 5×5×5 k-mesh, 5 steps): 4 s on 16 vCPUs (AMD EPYC).", "r²SCAN single point with band energies (14 atoms, 128 k-points, bands at 116 k-points): 5 s on 16 vCPUs (AMD EPYC).", "r²SCAN single point with band energies (14 atoms, 128 k-points, bands at 32 k-points): 7 s on 4 vCPUs (AMD EPYC).", "r²SCAN+SOC single point with band energies, 2 runs (14 atoms, 72 k-points): 6 s (bands at 11 k-points) and 7 s (with a search for the band edges over many further k-points) on 16 vCPUs (AMD EPYC).", "Together these used 11 vCPU-minutes."]}}